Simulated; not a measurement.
{"formula": "ZnAs2", "space_group": "P2_1/c", "property": "point defect", "of": {"defect": "As vacancy", "site": ["As", "4e", 0.3852, 0.5759, 0.7194]}, "method": {"name": "r²SCAN supercell at one k-point, searched from several starting structures in PBEsol, corrected for its size, and set against HSE06's band edges", "program": "VASP 6.6.1, with our DFT code for the band edges and the permittivity, and pydefect 0.10.1 for the correction", "known_error": "This sort of defect wasn't checked systematically, but donors' levels deeper than 0.1 eV were 0.4 eV from measured ones on average, and anion vacancies' 0.6 eV; formation energies were 0.5 eV off for Schottky and Frenkel pairs, nearly all in halides, and a like calculation of neutral oxygen vacancies was 0.8 eV off."}, "caution": "Some of these results are doubtful; see the notes after them.", "values": {"host_band_gap_eV": 0.91, "stable_charges": [1, 0], "further_charges_may_be_stable": true, "transition_levels": [{"charges": "+1/0", "above_valence_band_eV": 0.9, "below_conduction_band_eV": 0.02, "kind": "shallow donor"}], "formation_energy_with_fermi_level_at_valence_band_top_eV": {"+1": 1.45, "0": 2.34}, "formation_energy_with_fermi_level_in_mid_gap_eV": 1.9, "growth_for_these_energies": {"favours_the_defect": "most", "chemical_potentials_from_elements_at_0_K_eV": {"As": -0.23}, "in_equilibrium_with": ["solid Zn₃As₂ from the Materials Project"]}, "opposite_growth": {"chemical_potentials_from_elements_at_0_K_eV": {"As": 0.0}, "in_equilibrium_with": ["elemental As"], "adds_to_formation_energy_eV": 0.23}}, "structure": {"cell": {"a": 9.274, "b": 7.69, "c": 8.015, "beta": 102.48}, "sites": [["Zn", "4e", 0.0817, 0.2493, 0.3946], ["Zn", "4e", 0.3888, 0.6002, 0.2232], ["As", "4e", 0.067, 0.7442, 0.8924], ["As", "4e", 0.2377, 0.5127, 0.4329], ["As", "4e", 0.2434, 0.5082, 0.9364], ["As", "4e", 0.3852, 0.5759, 0.7194]], "relaxed_in": "r²SCAN", "starting_structure": "a measured one from the Crystallography Open Database"}, "ground_state": {"method": "r²SCAN", "program": "our DFT code", "energy_above_hull_meV_per_atom": 0, "magnetic_order": "none"}, "notes_on_the_results": {"notes": ["Charges from +3 to −1 were calculated, in a supercell of 48 atoms whose images lie 10.9 Å apart. There, at one mean-value k-point, away from Γ, VASP relaxed 15 defect structures with PBEsol, and then, with r²SCAN, the best at each charge that the defect held. A relaxation stops, often at its first step in the second functional, once it is predicted to gain under 4 meV more in the first or 8 meV in the second, and that gain is counted. One that runs out of steps may have up to 50 meV left. The size correction (after Kumagai and Oba) uses a static permittivity of 11.2 to 12.5 by axis, from our DFT code's perturbation theory with r²SCAN. That functional gives this crystal a direct gap of only 0.52 eV, so the permittivity is a rough one, from a coarse k-mesh that avoids the points of high symmetry. Of three sites it is on the one that is lowest at a charge of +1, by 0.27 and 0.50 eV in PBEsol. Its other charges were started only there, and on another site its levels may differ. Of the four sites that As has, only three were calculated.", "Aligned by the mean electrostatic potential, HSE06's valence-band top lies 0.19 eV below r²SCAN's, and its conduction-band bottom 0.22 eV above r²SCAN's, whose gap is 0.51 eV with the supercell's settings. Unless it is said below, a deep level stays put while those edges move, so its depth changes by that edge's shift.", "The level (+1/0) is shallow: no deeper state of its electron was found by a search that began in PBEsol, and a hydrogen-like model with a calculated band mass of 0.17 free-electron masses binds it by roughly 0.017 eV.", "At a charge of +1, its 2 nearest Zn (at first 2.45 to 2.49 Å away) move by 0.2 to 0.5 Å outwards, and its 2 nearest As (at first 2.45 Å away) move about 0.2 Å inwards.", "A separate search, for the crystal's doping limits, found this defect lower, with a formation energy at the valence-band top of 2.38 eV at a charge of −1 and 3.73 eV at −2, though perhaps on another site. So a stable charge or a level may be missing or wrong here.", "The remaining notes are on the crystal's structure and ground state.", "At its size, the gap in r²SCAN is typically 20 to 40% too narrow, by our tests, and can be under half the real one."]}, "run_times": {"this_property": ["Our DFT code, r²SCAN single point (24 atoms, 3×3×3 k-mesh): 22 s on 4 vCPUs (AMD EPYC).", "Our DFT code, HSE06 single point with band energies (24 atoms, 30 k-points, bands at 2 k-points): 3.9 min on 32 vCPUs (AMD EPYC).", "Our DFT code, r²SCAN single point with band energies (24 atoms, 36 k-points, bands at 4 k-points): 10 s on 16 vCPUs (AMD EPYC).", "Our DFT code, r²SCAN DFPT permittivity and Born charges with their ground state (24 atoms, 18 k-points): 9.9 min on 16 vCPUs (AMD EPYC).", "Our DFT code, r²SCAN DFPT Γ-point phonons with their ground state (24 atoms, 18 k-points): 60 min on 16 vCPUs (AMD EPYC).", "pydefect, finite-size charge corrections, 14 runs: 2 to 3 s each on 4 vCPUs (AMD EPYC), summing to 31 s.", "Its runs, timed or not, include those on the perfect crystal, and any on an element, but not those behind its hull of competing phases."]}}